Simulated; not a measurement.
{"formula": "YScV2O8", "space_group": "I-4m2", "property": "phonon spectrum", "method": {"name": "harmonic phonons by finite displacements in r²SCAN", "program": "The DFT code for the forces and phonopy 4.13 for the interpolation, with our own scripts for the force constants and sums", "known_error": "In our tests of r²SCAN on insulators without moments, the highest optical frequency at Γ, without any longitudinal shift, was typically 1.3% from the measured one (91 crystals) and the entropy at 298 K 1.2% (62), with nine in ten within about 6 and 4%, but one soft polar mode was 30% too low."}, "notes": ["The force constants are from frozen waves at 4 distinct wavevectors, on a superlattice that is at least 11 Å across.", "The LO–TO splitting is from Born charges and ε∞ found by perturbation theory with r²SCAN.", "The optical frequencies at Γ are without the shift of the longitudinal modes.", "The sums over the modes are given whether or not the crystal survives to each temperature, and leave out anharmonicity and thermal expansion.", "An instability between the calculated wavevectors could be missed, as could a weak one to a uniform strain.", "The Debye temperature is that of a Debye spectrum with the same mean frequency, and can lie far from the usual one, which rests on the sound waves.", "The dispersion's lines are in the reciprocal axes of the conventional cell, and run from Γ up to the wave that doubles the primitive cell. A point with * is interpolated, which is least sure for the lowest branches, and can make a real mode imaginary. At ζ = 0 the longitudinal modes have their shift for that direction.", "Wavevectors q are in the reciprocal axes of the conventional cell.", "The remaining notes are on the crystal's structure and ground state.", "In our tests on thirteen oxides of pentavalent V, the gap in r²SCAN was from 13% narrower than the measured one to 30% wider, and more often wider."], "values": {"has_imaginary_modes": false, "highest_frequency_cm-1": 981, "optical_frequencies_at_gamma_cm-1": [90, 122, 122, 154, 154, 163, 194, 196, 211, 211, 242, 242, 264, 272, 272, 285, 319, 319, 359, 368, 400, 400, 439, 453, 502, 784, 784, 795, 856, 860, 860, 886, 941], "highest_longitudinal_frequency_at_gamma_cm-1": 976, "frequencies_at_zone_boundary_cm-1": {"q = (0, 0, 1)": [71, 71, 124, 124, 131, 145, 178, 187, 187, 198, 204, 204, 211, 253, 253, 276, 283, 285, 285, 296, 296, 303, 384, 384, 394, 412, 475, 506, 778, 778, 870, 870, 878, 886, 932, 935], "q = (1/2, 0, 1/2)": [75, 110, 121, 124, 136, 143, 160, 175, 204, 211, 219, 227, 237, 243, 271, 272, 276, 283, 298, 317, 329, 333, 359, 382, 395, 427, 448, 515, 788, 795, 803, 854, 859, 890, 933, 974], "q = (1/2, 1/2, 0)": [94, 104, 137, 149, 162, 164, 168, 176, 177, 192, 194, 211, 236, 242, 245, 251, 257, 278, 305, 307, 329, 339, 352, 358, 424, 433, 452, 498, 795, 800, 852, 859, 877, 904, 933, 938]}, "dispersion_cm-1": {"(ζ, 0, 0)": {"ζ = 0": [0, 0, 0, 90, 122, 122, 154, 154, 163, 194, 196, 211, 227, 242, 264, 268, 272, 285, 318, 319, 327, 359, 368, 400, 400, 439, 453, 502, 784, 795, 853, 856, 860, 886, 941, 950], "ζ = 1/2*": [64, 77, 115, 126, 138, 146, 175, 177, 182, 186, 201, 211, 228, 244, 248, 267, 274, 277, 278, 309, 331, 335, 359, 395, 398, 438, 453, 508, 784, 798, 850, 867, 881, 883, 934, 945], "ζ = 1": [71, 71, 124, 124, 131, 145, 178, 187, 187, 198, 204, 204, 211, 253, 253, 276, 283, 285, 285, 296, 296, 303, 384, 384, 394, 412, 475, 506, 778, 778, 870, 870, 878, 886, 932, 935]}, "(ζ, ζ, 0)": {"ζ = 0": [0, 0, 0, 90, 122, 122, 154, 154, 163, 194, 196, 211, 227, 242, 264, 268, 272, 285, 318, 319, 327, 359, 368, 400, 400, 439, 453, 502, 784, 795, 853, 856, 860, 886, 941, 950], "ζ = 1/4*": [45, 78, 110, 111, 140, 147, 152, 156, 174, 187, 193, 217, 237, 242, 259, 259, 273, 289, 295, 319, 321, 348, 379, 381, 393, 445, 450, 501, 788, 797, 853, 861, 868, 888, 936, 948], "ζ = 1/2": [94, 104, 137, 149, 162, 164, 168, 176, 177, 192, 194, 211, 236, 242, 245, 251, 257, 278, 305, 307, 329, 339, 352, 358, 424, 433, 452, 498, 795, 800, 852, 859, 877, 904, 933, 938]}, "(0, 0, ζ)": {"ζ = 0": [0, 0, 0, 90, 122, 122, 154, 154, 173, 194, 211, 211, 242, 242, 264, 265, 272, 272, 319, 319, 359, 368, 376, 400, 400, 440, 453, 502, 784, 784, 825, 860, 860, 886, 941, 976], "ζ = 1/2*": [62, 62, 107, 107, 114, 130, 130, 172, 208, 216, 221, 221, 227, 275, 275, 275, 296, 296, 310, 319, 319, 334, 359, 359, 373, 427, 449, 522, 792, 792, 807, 852, 852, 883, 936, 979], "ζ = 1": [71, 71, 124, 124, 131, 145, 178, 187, 187, 198, 204, 204, 211, 253, 253, 276, 283, 285, 285, 296, 296, 303, 384, 384, 394, 412, 475, 506, 778, 778, 870, 870, 878, 886, 932, 935]}}, "density_of_states": {"bin_width_cm-1": 50, "percent_of_modes": [0, 3, 12, 12, 11, 14, 9, 7, 4, 3, 2, 0, 0, 0, 0, 6, 3, 7, 4, 2]}, "mean_frequency_cm-1": 393, "mean_frequency_by_element_cm-1": {"Y": 194, "Sc": 213, "V": 429, "O": 431}, "debye_temperature_of_the_mean_frequency_K": 753, "widest_gap_cm-1": 256, "branch_groups": [{"branches": 27, "range_cm-1": [0, 475], "kinetic_energy_percent": {"O": 64, "V": 15, "Y": 11, "Sc": 11}}, {"branches": 1, "range_cm-1": [492, 522], "kinetic_energy_percent": {"O": 71, "V": 25}}, {"branches": 8, "range_cm-1": [778, 981], "kinetic_energy_percent": {"O": 77, "V": 23}}], "zero_point_energy_meV_per_atom": 73.0, "vibrational_free_energy_meV_per_atom": {"50 K": 73, "100 K": 72, "200 K": 63, "298 K": 47, "600 K": -37, "1000 K": -203}, "vibrational_entropy_J_per_K_mol_atoms": {"50 K": 1.0, "100 K": 4.4, "200 K": 12.4, "298 K": 19.1, "600 K": 33.6, "1000 K": 45.5}, "isochoric_heat_capacity_J_per_K_mol_atoms": {"50 K": 2.5, "100 K": 8.0, "200 K": 14.9, "298 K": 18.4, "600 K": 22.6, "1000 K": 24.0}, "isochoric_specific_heat_at_298_K_J_per_g_K": 0.606, "mean_on_site_force_constant_N_per_m": {"Y": 240, "Sc": 146, "V": 814, "O": 247}, "rms_displacement_along_one_axis_at_298_K_Å": {"Y": 0.072, "Sc": 0.084, "V": 0.072, "O": 0.102}, "rms_displacement_along_one_axis_at_0_K_Å": {"Y": 0.035, "Sc": 0.046, "V": 0.037, "O": 0.062}, "rms_displacement_by_axis_at_298_K_Å": {"Y": {"c": 0.075, "perpendicular to c": 0.071}, "Sc": {"c": 0.087, "perpendicular to c": 0.082}, "V": {"c": 0.071, "perpendicular to c": 0.072}, "O": {"c": 0.101, "perpendicular to c": 0.102}}}, "structure": {"cell": {"a": 6.968, "c": 6.186}, "sites": [["Y", "2a", 0, 0, 0], ["Sc", "2c", 0, 0.5, 0.25], ["V", "2b", 0, 0, 0.5], ["V", "2d", 0, 0.5, 0.75], ["O", "8i", 0.1923, 0, 0.6717], ["O", "8i", 0.3169, 0, 0.0685]], "relaxed_in": "r²SCAN", "starting_structure": "a calculated one, made by putting other elements into a structure from the Materials Project or the Crystallography Open Database and relaxing it with the learned potential PET-OMat"}, "ground_state": {"method": "r²SCAN", "program": "dft", "energy_above_hull_meV_per_atom": 17, "magnetic_order": "none"}, "notes_on_the_results": {"notes": ["The zone's boundary is listed only where a wave doubles the cell. The softest mode there has 31% of its kinetic energy on O, 31% on V, 26% on Y and 12% on Sc, and moves the atoms mostly perpendicular to c."]}, "run_times": {"this_property": ["r²SCAN single point, 17 runs (12 atoms, 128 k-points): 7 to 25 s each on 4 vCPUs (AMD EPYC), summing to 5.3 min.", "r²SCAN single point, 38 runs (24 atoms, 64 k-points): 9 to 18 s each on 16 vCPUs, summing to 9.2 min.", "r²SCAN DFPT permittivity and Born charges with their ground state (12 atoms, 4×4×4 k-mesh, further k-points of its own for the field's response): 16 s on 4 vCPUs (Intel Xeon 6975P-C).", "phonopy, phonon spectrum and thermal properties from given force constants (12 atoms): 3 s on 4 vCPUs (AMD EPYC).", "phonopy, phonon density of states from given force constants (12 atoms): 2 s on 4 vCPUs (AMD EPYC).", "phonopy, phonon dispersion from given force constants (12 atoms): 2 s on 4 vCPUs (AMD EPYC).", "Together these used 2.8 vCPU-hours."]}}